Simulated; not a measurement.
{"formula": "WMoSe4", "space_group": "P-6m2", "property": "point defect", "of": {"defect": "F on Se's site", "site": ["Se", "2i", "2/3", "1/3", 0.3737]}, "method": {"name": "HSE06 supercell at one k-point, with the atoms held where r²SCAN+rVV10 left them after a search in PBEsol, and corrected for its size", "program": "VASP 6.6.1, with our DFT code for the band gap and the permittivities, and pydefect 0.10.1 for the correction", "known_error": "Twenty donors' levels were 0.13 eV from measured ones on average, but the eight deeper than 0.1 eV were 0.3 off and the worst 1.2."}, "notes": ["Only the nearest neighbours are listed, so longer bonds may be left out."], "caution": "Some of these results are doubtful; see the notes after them.", "values": {"host_band_gap_eV": 1.42, "stable_charges": [1, 0], "transition_levels": [{"charges": "+1/0", "above_valence_band_eV": 0.42, "below_conduction_band_eV": 1.0}]}, "structure": {"cell": {"a": 3.305, "c": 13.125}, "sites": [["W", "1a", 0, 0, 0], ["Mo", "1d", "1/3", "2/3", 0.5], ["Se", "2h", "1/3", "2/3", 0.1267], ["Se", "2i", "2/3", "1/3", 0.3737]], "relaxed_in": "r²SCAN+rVV10", "starting_structure": "a calculated one from the Open Quantum Materials Database"}, "ground_state": {"method": "r²SCAN+rVV10", "program": "our DFT code", "energy_above_hull_meV_per_atom": 3, "magnetic_order": "none"}, "notes_on_the_results": {"notes": ["Charges from +1 to −1 were calculated, in a supercell of 54 atoms whose images lie 9.9 Å apart. There, at one mean-value k-point, away from Γ, VASP relaxed ten defect structures with PBEsol, and then, with r²SCAN+rVV10, the best at each charge that the defect held. A relaxation stops, often at its first step in the second functional, once it is predicted to gain under 4 meV more in the first or 8 meV in the second, and that gain is counted. One that runs out of steps may have up to 50 meV left. The size correction (after Kumagai and Oba) uses a static permittivity of 6.6 to 15.5 by axis. Of two sites it is on the one that is lowest at a charge of +1, by 0.04 eV in PBEsol. Its other charges were started only there, and on another site its levels may differ.", "VASP then ran HSE06 on three of the defect's structures and on the perfect cell, with the atoms held. Those are the states that were stable in r²SCAN or might become so, and the hybrid hasn't tested any other charge. The valence-band top is the perfect cell's highest level, moved by r²SCAN's step from its k-point to the true top, and the gap of 1.4 eV is HSE06's by our DFT code. These values leave out spin–orbit coupling, which narrows the ground state's gap by 0.07 eV.", "As the Fermi level rises through the gap, the defect's charge goes from +1 to 0. (+1/0) lies 0.42 eV above the valence-band top and 1.00 eV below the conduction-band bottom. No negative state was found to be stable in the gap (though the crossing (0/−1) lies only 0.04 eV inside the conduction band).", "Counting from the valence-band top, the study from r²SCAN+rVV10's energies, in the same gap, has (+1/0) at 0.53 eV; (0/−1) at 1.35 eV.", "At a charge of +1, it has 3 Mo at 2.22 Å, where Se had 3 Mo at 2.53 Å, and lies 0.5 Å off the site. At a charge of 0, with one unpaired electron and 77% of the atoms' spin on one Mo, it has 2 Mo at 2.16 Å, where Se had 3 Mo at 2.53 Å (of which 1 Mo is now 2.73 Å away), and lies 0.4 Å off the site.", "The remaining notes are on the crystal's structure and ground state.", "The crystal's relaxation began in space group Amm2 with 6 atoms in the primitive cell, and ended within 0.03 Å of the higher symmetry of space group P-6m2.", "At its size, the gap in r²SCAN+rVV10 is typically 20 to 40% too narrow, by our tests, and can be under half the real one."]}, "run_times": {"this_property": ["Our DFT code, r²SCAN single point, 2 runs (6 atoms): 6 s (96 k-points) and 13 s (363 k-points) on 4 vCPUs (AMD EPYC).", "Our DFT code, r²SCAN single point with band energies, 4 runs (6 atoms): from 12 s (96 k-points, bands at 131 k-points) to 16 s (96 k-points, bands at 56 k-points) on 4 vCPUs (AMD EPYC), summing to 55 s.", "Our DFT code, HSE06 single point with band energies (6 atoms, 128 k-points, bands at 4 k-points): 72 s on 16 vCPUs (AMD EPYC).", "Our DFT code, r²SCAN DFPT Γ-point phonons, permittivity and Born charges with their ground state (6 atoms, 200 k-points, further k-points of its own for the field's response): 44 s on 16 vCPUs (AMD EPYC).", "pydefect, finite-size charge corrections, 11 runs: 2 to 3 s each on 4 vCPUs, summing to 24 s.", "Its runs, timed or not, include those on the perfect crystal, and the semilocal search for the defect's structures."]}}